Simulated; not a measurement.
{"formula": "GaMoO3", "space_group": "C2/c", "property": "infrared spectrum", "method": {"name": "r²SCAN+U (U = 2.7 eV on Mo), from the harmonic vibrations at Γ and the Born charges, with those charges from Berry phases, and with the electronic permittivity in HSE06", "program": "dft", "known_error": "In our tests of r²SCAN on 200 measured infrared and Raman lines of 41 crystals, half of the frequencies were within 1.6% and nine in ten within 7%, soft ones worst, but no intensity was compared with a measurement; none of those tests was on a magnet."}, "notes": ["In our tests HSE06's electronic permittivity was 5% below the measured one in MnO, and 7 to 25% below PBEsol+U's in four oxides.", "By symmetry, the optical modes are 14Ag + 16Bg, seen in Raman spectra alone; and 13Au + 14Bu, seen in infrared spectra alone.", "Only a few kinds of bond are examined in naming a mode's motion, so it may also stretch others.", "The magnetic order has less symmetry than the atoms, and the modes are averaged over its domains, so any splitting that it causes is left out.", "The lines are at their harmonic, transverse frequencies. Stability away from Γ wasn't calculated. Intensities are areas, averaged over directions and for a mole of the formula as it's written. A relative one has the largest as 100, and is null where symmetry forbids the line. Brackets give the direction of the field that is absorbed. Only the main shares of the kinetic energy are given.", "The remaining notes are on the crystal's structure and ground state.", "The gap in r²SCAN+U may be too narrow, but a U on Mo or W can also open a gap in a crystal that is really a metal.", "r²SCAN+U can choose the wrong magnetic order, or give one to a crystal that really has none."], "caution": "Some of these results are doubtful; see the notes after them.", "values": {"infrared_active_lines": 27, "strongest_line_cm-1": 620, "its_intensity_km_per_mol": 567, "total_intensity_km_per_mol": 3376, "highest_polar_longitudinal_frequency_cm-1": 806, "lines": [{"frequency_cm-1": 96, "symmetry": "Bg", "relative_intensity": null, "raman_active": true, "kinetic_energy": "Ga 44%, Mo 41%, O 15%"}, {"frequency_cm-1": 98, "symmetry": "Ag", "relative_intensity": null, "raman_active": true, "kinetic_energy": "Ga 68%, O 22%"}, {"frequency_cm-1": 118, "symmetry": "Ag", "relative_intensity": null, "raman_active": true, "kinetic_energy": "Mo 47%, Ga 40%"}, {"frequency_cm-1": 119, "symmetry": "Bg", "relative_intensity": null, "raman_active": true, "kinetic_energy": "Mo 60%, O 27%"}, {"frequency_cm-1": 127, "symmetry": "Bu (⊥ b)", "relative_intensity": 0, "raman_active": false, "kinetic_energy": "Ga 47%, Mo 33%, O 20%"}, {"frequency_cm-1": 153, "symmetry": "Bg", "relative_intensity": null, "raman_active": true, "kinetic_energy": "O 47%, Mo 28%, Ga 25%"}, {"frequency_cm-1": 159, "symmetry": "Au (∥ b)", "relative_intensity": 0, "raman_active": false, "kinetic_energy": "Ga 40%, Mo 39%, O 21%"}, {"frequency_cm-1": 161, "symmetry": "Bg", "relative_intensity": null, "raman_active": true, "kinetic_energy": "Mo 63%, O 25%"}, {"frequency_cm-1": 168, "symmetry": "Bu (⊥ b)", "relative_intensity": 0, "raman_active": false, "kinetic_energy": "Mo 55%, O 37%"}, {"frequency_cm-1": 180, "symmetry": "Ag", "relative_intensity": null, "raman_active": true, "kinetic_energy": "Ga 42%, O 33%, Mo 25%"}, {"frequency_cm-1": 184, "symmetry": "Bu (⊥ b)", "relative_intensity": 0, "raman_active": false, "kinetic_energy": "O 41%, Ga 38%, Mo 20%"}, {"frequency_cm-1": 188, "symmetry": "Bg", "relative_intensity": null, "raman_active": true, "kinetic_energy": "O 46%, Ga 40%"}, {"frequency_cm-1": 192, "symmetry": "Ag", "relative_intensity": null, "raman_active": true, "kinetic_energy": "O 70%, Mo 25%"}, {"frequency_cm-1": 193, "symmetry": "Au (∥ b)", "relative_intensity": 0, "raman_active": false, "kinetic_energy": "Ga 54%, Mo 36%"}, {"frequency_cm-1": 206, "symmetry": "Bg", "relative_intensity": null, "raman_active": true, "kinetic_energy": "O 47%, Mo 42%"}, {"frequency_cm-1": 208, "symmetry": "Bu (⊥ b)", "relative_intensity": 13, "raman_active": false, "kinetic_energy": "O 62%, Mo 31%"}, {"frequency_cm-1": 220, "symmetry": "Au (∥ b)", "relative_intensity": 6, "raman_active": false, "kinetic_energy": "O 78%, Ga 20%"}, {"frequency_cm-1": 225, "symmetry": "Bu (⊥ b)", "relative_intensity": 8, "raman_active": false, "kinetic_energy": "O 45%, Mo 42%"}, {"frequency_cm-1": 248, "symmetry": "Ag", "relative_intensity": null, "raman_active": true, "kinetic_energy": "Ga 40%, Mo 32%, O 28%"}, {"frequency_cm-1": 263, "symmetry": "Bg", "relative_intensity": null, "raman_active": true, "kinetic_energy": "Ga 44%, O 28%, Mo 28%"}, {"frequency_cm-1": 278, "symmetry": "Bu (⊥ b)", "relative_intensity": 1, "raman_active": false, "kinetic_energy": "Mo 47%, Ga 40%"}, {"frequency_cm-1": 279, "symmetry": "Au (∥ b)", "relative_intensity": 0, "raman_active": false, "kinetic_energy": "Ga 47%, Mo 30%, O 23%"}, {"frequency_cm-1": 289, "symmetry": "Au (∥ b)", "relative_intensity": 0, "raman_active": false, "kinetic_energy": "O 87%"}, {"frequency_cm-1": 290, "symmetry": "Ag", "relative_intensity": null, "raman_active": true, "kinetic_energy": "Ga 49%, Mo 38%"}, {"frequency_cm-1": 310, "symmetry": "Au (∥ b)", "relative_intensity": 2, "raman_active": false, "kinetic_energy": "Ga 57%, Mo 30%"}, {"frequency_cm-1": 313, "symmetry": "Bg", "relative_intensity": null, "raman_active": true, "kinetic_energy": "Mo 51%, Ga 34%, O 15%"}, {"frequency_cm-1": 322, "symmetry": "Ag", "relative_intensity": null, "raman_active": true, "kinetic_energy": "O 70%, Ga 17%"}, {"frequency_cm-1": 341, "symmetry": "Bu (⊥ b)", "relative_intensity": 5, "raman_active": false, "kinetic_energy": "Ga 40%, Mo 34%, O 26%"}, {"frequency_cm-1": 343, "symmetry": "Bg", "relative_intensity": null, "raman_active": true, "kinetic_energy": "Mo 45%, O 34%, Ga 21%"}, {"frequency_cm-1": 379, "symmetry": "Bg", "relative_intensity": null, "raman_active": true, "kinetic_energy": "O 88%"}, {"frequency_cm-1": 394, "symmetry": "Bu (⊥ b)", "relative_intensity": 3, "raman_active": false, "kinetic_energy": "O 92%"}, {"frequency_cm-1": 403, "symmetry": "Bu (⊥ b)", "relative_intensity": 7, "raman_active": false, "kinetic_energy": "O 83%, Mo 15%"}, {"frequency_cm-1": 406, "symmetry": "Ag", "relative_intensity": null, "raman_active": true, "kinetic_energy": "O 97%"}, {"frequency_cm-1": 418, "symmetry": "Bg", "relative_intensity": null, "raman_active": true, "kinetic_energy": "O 81%, Ga 18%"}, {"frequency_cm-1": 423, "symmetry": "Ag", "relative_intensity": null, "raman_active": true, "kinetic_energy": "O 93%"}, {"frequency_cm-1": 426, "symmetry": "Au (∥ b)", "relative_intensity": 73, "raman_active": false, "kinetic_energy": "O 86%"}, {"frequency_cm-1": 427, "symmetry": "Bu (⊥ b)", "relative_intensity": 94, "raman_active": false, "kinetic_energy": "O 77%, Mo 21%"}, {"frequency_cm-1": 450, "symmetry": "Au (∥ b)", "relative_intensity": 15, "raman_active": false, "kinetic_energy": "O 91%"}, {"frequency_cm-1": 450, "symmetry": "Bg", "relative_intensity": null, "raman_active": true, "kinetic_energy": "O 77%, Mo 19%"}, {"frequency_cm-1": 471, "symmetry": "Ag", "relative_intensity": null, "raman_active": true, "kinetic_energy": "O 95%"}, {"frequency_cm-1": 481, "symmetry": "Au (∥ b)", "relative_intensity": 13, "raman_active": false, "kinetic_energy": "O 98%"}, {"frequency_cm-1": 482, "symmetry": "Bu (⊥ b)", "relative_intensity": 96, "raman_active": false, "kinetic_energy": "O 83%", "motion": "stretches Ga–O"}, {"frequency_cm-1": 524, "symmetry": "Ag", "relative_intensity": null, "raman_active": true, "kinetic_energy": "O 88%"}, {"frequency_cm-1": 529, "symmetry": "Bg", "relative_intensity": null, "raman_active": true, "kinetic_energy": "O 88%", "motion": "stretches Ga–O"}, {"frequency_cm-1": 561, "symmetry": "Au (∥ b)", "relative_intensity": 5, "raman_active": false, "kinetic_energy": "O 91%", "motion": "stretches Ga–O"}, {"frequency_cm-1": 618, "symmetry": "Bg", "relative_intensity": null, "raman_active": true, "kinetic_energy": "O 92%", "motion": "stretches Ga–O"}, {"frequency_cm-1": 618, "symmetry": "Au (∥ b)", "relative_intensity": 11, "raman_active": false, "kinetic_energy": "O 91%", "motion": "stretches Ga–O"}, {"frequency_cm-1": 620, "symmetry": "Bu (⊥ b)", "relative_intensity": 100, "raman_active": false, "kinetic_energy": "O 90%", "motion": "stretches Ga–O"}, {"frequency_cm-1": 628, "symmetry": "Ag", "relative_intensity": null, "raman_active": true, "kinetic_energy": "O 91%", "motion": "stretches Ga–O"}, {"frequency_cm-1": 682, "symmetry": "Bg", "relative_intensity": null, "raman_active": true, "kinetic_energy": "O 90%", "motion": "stretches Ga–O"}, {"frequency_cm-1": 719, "symmetry": "Au (∥ b)", "relative_intensity": 91, "raman_active": false, "kinetic_energy": "O 91%", "motion": "stretches Ga–O"}, {"frequency_cm-1": 724, "symmetry": "Bu (⊥ b)", "relative_intensity": 44, "raman_active": false, "kinetic_energy": "O 96%", "motion": "stretches Ga–O"}, {"frequency_cm-1": 739, "symmetry": "Ag", "relative_intensity": null, "raman_active": true, "kinetic_energy": "O 95%", "motion": "stretches Ga–O"}, {"frequency_cm-1": 756, "symmetry": "Bu (⊥ b)", "relative_intensity": 6, "raman_active": false, "kinetic_energy": "O 91%", "motion": "stretches Ga–O"}, {"frequency_cm-1": 779, "symmetry": "Ag", "relative_intensity": null, "raman_active": true, "kinetic_energy": "O 93%", "motion": "stretches Ga–O"}, {"frequency_cm-1": 793, "symmetry": "Bg", "relative_intensity": null, "raman_active": true, "kinetic_energy": "O 98%", "motion": "stretches Ga–O"}, {"frequency_cm-1": 797, "symmetry": "Au (∥ b)", "relative_intensity": 0, "raman_active": false, "kinetic_energy": "O 98%", "motion": "stretches Ga–O"}]}, "structure": {"cell": {"a": 10.967, "b": 9.061, "c": 5.73, "beta": 114.02}, "sites": [["Ga", "8f", 0.2029, 0.0814, 0.1859], ["Mo", "4e", 0, 0.4068, 0.25], ["Mo", "4e", 0, 0.7631, 0.25], ["O", "8f", 0.1081, 0.2515, 0.1519], ["O", "8f", 0.1114, 0.4129, 0.6647], ["O", "8f", 0.1476, 0.0665, 0.8333]], "relaxed_in": "r²SCAN+U (U = 2.7 eV on Mo)", "starting_structure": "a calculated one from the Alexandria database"}, "ground_state": {"method": "r²SCAN+U", "program": "dft", "energy_above_hull_meV_per_atom": 92, "magnetic_order": "antiferromagnetic"}, "notes_on_the_results": {"notes": ["The second strongest line, at 482 cm⁻¹, is 96% as strong as the strongest, so a small error could make them change places.", "The Born charges, as means over directions and each element's atoms, are 3.00 for Ga, 3.24 for Mo and −2.08 for O. A line's dipole needn't follow from the mean Born charges, since their principal values run from 2.28 to 3.60 for Ga, from 2.17 to 4.13 for Mo and from −3.19 to −0.96 for O.", "The remaining notes are on the crystal's structure and ground state.", "The crystal lies 92 meV per atom above another structure of this formula, one from our own calculations in space group C2/m.", "In its magnetic order, a distortion strains the crystal by up to 0.8% and shifts atoms by up to 0.03 Å, which is averaged out in the structure that is given.", "A U works against bonds between atoms of Mo or W, and favours moments in their place. In this crystal, atoms of Mo or W have moments, and their polyhedra share edges or faces. Not all such neighbours really bond. But if these do, their moments, their couplings and the gap may be false, and a form with shorter bonds may be more stable. An oxide may also seem much more stable than it is: of 36 with such moments, the U lowered the energy above the hull in 28, and by over 100 meV per atom in 11."]}, "run_times": {"this_property": ["r²SCAN+U finite-difference Γ-point phonons with their ground state (40 atoms, 36 k-points, spin-polarised): 64 min on 16 vCPUs (Intel Xeon).", "r²SCAN+U single point with Berry-phase polarisation, 61 runs (40 atoms, 48 k-points, spin-polarised): 51 s to 3.4 min each on 16 vCPUs, summing to 2.0 h.", "HSE06 single point (40 atoms, 12 k-points, spin-polarised): 18 min on 16 vCPUs (Intel Xeon).", "HSE06 DFPT permittivity and Born charges with their ground state (40 atoms, 12 k-points, further k-points of its own for the field's response, spin-polarised): 35 min on 32 vCPUs (Intel Xeon).", "Together these used 72 vCPU-hours."]}}